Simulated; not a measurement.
{"formula": "W2Fe21B6", "space_group": "Fm-3m", "property": "magnetic ground state among collinear orders", "method": {"name": "r²SCAN", "program": "dft", "known_error": "On metals of V to Ni other than oxides and halides in our tests, it told rightly whether a magnet has a net moment or is an antiferromagnet in 82 of 96, made strong magnets' net moments 14% too large on average, and gave moments to 13 of 22 that have no magnetic order. Its competing phases and elements may have used any of our builds. Put on one zero, their energies agreed within 0.13 meV per atom in nine of ten, but about one magnetic run in fifty ended in another state."}, "notes": ["The moments are spins alone, and a site's is that within a sphere whose radius is about 0.4 of its atom's shortest bond.", "A label such as Fe1 counts that element's sites, in the structure's order.", "The values with spin–orbit coupling rest on a further run, with no atom moved and the spins started along c. All the others leave it out.", "Moments that are too large can reverse the polarisation's sign, as they do in iron.", "r²SCAN puts the magnetic metals Cr, Fe and Co too low in energy beside many of their compounds, so one that has been made can seem unstable, most of all where that element is among its competing phases.", "In our tests r²SCAN made most magnetic metals' net moments too large, a few by over half. A weak moment can be several times too large, and even a large one may not be real."], "caution": "Some of these results are doubtful; see the notes after them.", "structure": {"cell": {"a": 10.655}, "sites": [["W", "8c", 0.25, 0.25, 0.25], ["Fe", "4a", 0, 0, 0], ["Fe", "32f", 0.3825, 0.3825, 0.3825], ["Fe", "48h", 0, 0.1721, 0.1721], ["B", "24e", 0.2763, 0, 0]], "relaxed_in": "r²SCAN", "starting_structure": "a calculated one from the Alexandria database"}, "values": {"magnetic_order": "ferrimagnetic", "kind_of_order_is_decided_in_this_method": true, "net_moment_μB_per_formula_unit": 46.3, "magnetisation_T": 1.78, "site_moments_μB": {"W": -0.66, "Fe1": 3.11, "Fe2": 2.02, "Fe3": 2.58, "B": -0.2}, "spin_polarisation_at_fermi_level_percent": -2, "with_spin_orbit": {"sizes_of_spin_moments_μB": {"W": 0.64, "Fe": {"from": 2.02, "to": 3.1}, "B": 0.2}, "net_spin_moment_μB_per_formula_unit": 46.39}, "without_it_on_the_same_k_points": {"sizes_of_spin_moments_μB": {"W": 0.65, "Fe": {"from": 2.02, "to": 3.11}, "B": 0.2}, "net_spin_moment_μB_per_formula_unit": 46.41}, "list_of_orders": [{"order": "parallel spins on Fe1, Fe2 and Fe3 with W opposed", "energy_meV_per_magnetic_atom": 0}, {"order": "spins opposed in none of the Fe3–Fe3 pairs at 2.35 Å, none of the Fe2–Fe2 pairs at 2.50 Å and all of the Fe1–Fe3 pairs at 2.59 Å", "energy_meV_per_magnetic_atom": 52}, {"order": "spins opposed in none of the Fe3–Fe3 pairs at 2.35 Å, half of the Fe2–Fe2 pairs at 2.50 Å and half of the Fe1–Fe3 pairs at 2.59 Å", "energy_meV_per_magnetic_atom": 164}, {"order": "spins opposed in all of the Fe3–Fe3 pairs at 2.35 Å, 1/3 of the Fe2–Fe2 pairs at 2.50 Å and half of the Fe1–Fe3 pairs at 2.59 Å", "energy_meV_per_magnetic_atom": 216}]}, "ground_state": {"method": "r²SCAN", "program": "dft", "energy_above_hull_meV_per_atom": 53}, "notes_on_the_results": {"notes": ["By their coarse meshes of k-points, the list's energies can be several meV off.", "The polarisation is averaged over about 0.1 eV, and is negative since it favours the minority spin.", "This is the lowest state found from 17 collinear starts. The list's distances and energies, per Fe, are from rougher runs with fewer k-points, on the structure relaxed from parallel spins. With the two compared states relaxed and with the full k-points, the best other state whose large spins aren't parallel lies 49 meV per Fe higher. The list leaves out further states, from +206 up."]}}